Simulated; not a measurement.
{"formula": "BiAl2S4", "space_group": "P4/nnc", "property": "point defect", "of": {"defect": "Se on S's site"}, "method": {"name": "HSE06 supercell at one k-point, with the atoms held where r²SCAN left them after a search in PBEsol, and corrected for its size", "program": "VASP 6.6.1, with our DFT code for the band gap and the permittivities, and pydefect 0.10.1 for the correction", "known_error": "This sort of defect wasn't checked systematically, but donors' levels deeper than 0.1 eV were 0.3 eV from measured ones on average, and anion vacancies' 0.5 eV."}, "notes": ["Charges from +2 to −2 were calculated, in a supercell of 56 atoms whose images lie 10.8 Å apart. There, at one mean-value k-point, away from Γ, VASP relaxed 15 defect structures with PBEsol, and then, with r²SCAN, the best at each charge that the defect held. A relaxation stops, often at its first step in the second functional, once it is predicted to gain under 4 meV more in the first or 8 meV in the second, and that gain is counted. One that runs out of steps may have up to 50 meV left. The size correction (after Kumagai and Oba) uses a static permittivity of 7.6 to 15.8 by axis.", "An electron that might trap itself beside it wasn't sought. Only the nearest neighbours are listed, so longer bonds may be left out.", "In such a compound of Bi, HSE06's gap may be too wide as well as too narrow, and the levels' depths err with it.", "The remaining notes are on the crystal's structure and ground state.", "Without spin–orbit coupling, the gap in r²SCAN of a compound of Pb, Bi or Po can be far wider than the real one, as it is in PbTe and Bi₂Te₃.", "With spin–orbit coupling a gap in r²SCAN is usually too narrow, so it needn't be nearer the real one than the gap without."], "caution": "Some of these results are doubtful; see the notes after them.", "values": {"host_band_gap_eV": 3.38, "stable_charges": null, "transition_levels": [{"charges": "+2/0", "above_valence_band_eV": null, "below_conduction_band_eV": null}]}, "structure": {"origin_choice": 2, "cell": {"a": 7.621, "c": 11.944}, "sites": [["Bi", "4e", 0.25, 0.25, 0.1188], ["Al", "4c", 0.25, 0.75, 0.75], ["Al", "4d", 0.25, 0.75, 0], ["S", "16k", 0.0895, 0.5944, 0.6251]], "relaxed_in": "r²SCAN", "starting_structure": "a calculated one from the Materials Project"}, "ground_state": {"method": "r²SCAN", "program": "our DFT code", "energy_above_hull_meV_per_atom": 0, "magnetic_order": "none"}, "notes_on_the_results": {"notes": ["VASP then ran HSE06 on four of the defect's structures and on the perfect cell, with the atoms held. Those are the states that were stable in r²SCAN or might become so, and the hybrid hasn't tested any other charge. The valence-band top is the perfect cell's highest level, moved by r²SCAN's step from its k-point to the true top, and the gap of 3.4 eV is HSE06's by our DFT code. These values leave out spin–orbit coupling, which narrows the ground state's gap by 0.96 eV.", "The study in r²SCAN has these doubts. At a charge of +2, but for the move of the valence-band top to HSE06's, holes are bound hardly more deeply than in the perfect crystal, if at all, and may lie on the host. So that charge isn't counted. The charge +1 misses being stable by 0.14 eV. But its hole is taken to move with the valence-band top from r²SCAN to HSE06, which adds 0.30 eV, while those at +2 aren't, in much the same structure. So it may be stable, and its energy and levels aren't settled. Whether a charge more positive than 0 is stable isn't known, since that turns on an energy that this method can't give. The hybrid ran only on its structures, so a level beside a charge of +2 isn't settled here either.", "As the Fermi level rises through the gap, the defect's charge seems to go from +2 to 0. (+2/0) isn't settled, and came out 0.45 eV above the valence-band top and 2.92 eV below the conduction-band bottom. It takes more than one electron at once (negative U), and there the charge +1 lies 0.23 eV higher. No negative state was found to be stable in the gap.", "Counting from the valence-band top, the study from r²SCAN's energies, in the same gap, has (+2/0) at 0.49 eV. Not all of that study's levels are settled.", "At a charge of 0, it has 2 Al at 2.40 Å, where S had 2 Al at 2.27 Å. At a charge of +2, it has 2 Al at 2.39 Å, where S had 2 Al at 2.27 Å, and one Bi atom has moved 1.2 Å away from the defect's site."]}, "run_times": {"this_property": ["Our DFT code, r²SCAN single point (28 atoms, 18 k-points): 14 s on 4 vCPUs (AMD EPYC).", "Our DFT code, HSE06 single point with band energies (28 atoms, 18 k-points, bands at 4 k-points): 2.2 min on 32 vCPUs (AMD EPYC).", "Our DFT code, r²SCAN single point with band energies (28 atoms, 32 k-points, bands at 4 k-points): 23 s on 4 vCPUs (AMD EPYC).", "Our DFT code, r²SCAN DFPT Γ-point phonons, permittivity and Born charges with their ground state (28 atoms, 18 k-points, further k-points of its own for the field's response): 62 s on 16 vCPUs (AMD EPYC).", "pydefect, finite-size charge corrections, 42 runs: 2 to 10 s each on 4 vCPUs, summing to 2.9 min.", "Its runs, timed or not, include those on the perfect crystal, and the semilocal search for the defect's structures."]}}